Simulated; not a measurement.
{"formula": "Ti3FePd12", "space_group": "P4/mmm", "property": "magnetic ground state among collinear orders", "method": {"name": "r²SCAN", "program": "dft", "known_error": "On metals of V to Ni other than oxides and halides in our tests, it told rightly whether a magnet has a net moment or is an antiferromagnet in 82 of 96, made strong magnets' net moments 14% too large on average, and gave moments to 13 of 22 that have no magnetic order. Its competing phases and elements may have used any of our builds. Put on one zero, their energies agreed within 0.13 meV per atom in nine of ten, but about one magnetic run in fifty ended in another state."}, "notes": ["The moments are spins alone, and a site's is that within a sphere whose radius is about 0.4 of its atom's shortest bond.", "A label such as Pd5 counts that element's sites, in the structure's order.", "Plain r²SCAN's moments in the antiferromagnetic metals that we tested were about right where the measured ones are large, but 1 to 2 μB too high where those are about 2 μB or less. Plain r²SCAN also gives moments, small or large, to many metals that have no magnetic order."], "caution": "Some of these results are doubtful; see the notes after them.", "structure": {"cell": {"a": 3.885, "c": 15.554}, "sites": [["Ti", "1a", 0, 0, 0], ["Ti", "2g", 0, 0, 0.2545], ["Fe", "1b", 0, 0, 0.5], ["Pd", "1c", 0.5, 0.5, 0], ["Pd", "1d", 0.5, 0.5, 0.5], ["Pd", "2h", 0.5, 0.5, 0.2494], ["Pd", "4i", 0, 0.5, 0.1246], ["Pd", "4i", 0, 0.5, 0.3741]], "relaxed_in": "r²SCAN", "starting_structure": "a calculated one from the Alexandria database"}, "values": {"magnetic_order": "antiferromagnetic", "kind_of_order_is_decided_in_this_method": true, "net_moment_μB_per_formula_unit": 0.0, "site_moments_μB": {"Fe": [3.65, -3.65], "Pd5": [0.06, -0.06, 0.0]}, "list_of_orders": [{"order": "the ground state's order (spins opposed in half of the Fe–Fe pairs at 3.89 Å and all at 15.55 Å)", "energy_meV_per_magnetic_atom": -42}, {"order": "spins opposed in half of the Fe–Fe pairs at 3.89 Å and none at 15.55 Å", "energy_meV_per_magnetic_atom": -41}, {"order": "parallel spins", "energy_meV_per_magnetic_atom": 0}, {"order": "spins opposed in none of the Fe–Fe pairs at 3.89 Å and all at 15.55 Å", "energy_meV_per_magnetic_atom": 5.7}, {"order": "spins opposed in all of the Fe–Fe pairs at 3.89 Å and all at 15.55 Å", "energy_meV_per_magnetic_atom": 24}]}, "ground_state": {"method": "r²SCAN", "program": "dft", "energy_above_hull_meV_per_atom": 0}, "notes_on_the_results": {"notes": ["By their coarse meshes of k-points, the list's energies can be several meV off.", "Spins are opposed in half of the Fe–Fe pairs at 3.89 Å and in all at 5.49 Å. The spins form alternating (101) layers, 3.8 Å apart.", "This is the lowest state found from seven collinear starts. The list's distances and energies, per Fe, are from rougher runs with fewer k-points, on the structure relaxed from parallel spins. With the two compared states relaxed and with the full k-points, this state lies 42 meV per Fe below parallel spins. The list leaves out further states, from +26 up."]}}